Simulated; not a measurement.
{"molecule": "ZrCpBr", "what": "How bromo(cyclopentadienyl)zirconium ionises, takes up an electron and breaks into ions, in the gas", "formula": "C5H5BrZr", "ligands": {"Cp": "cyclopentadienyl"}, "about": "Each species is calculated as one molecule in vacuum, in its lowest form found. Molecules are chosen to fill series, and some have never been made.", "series": ["The ions of MCpBr, in the gas", "The ions of ZrBrX, in the gas", "The ions of ZrCpX, in the gas", "The ions of ZrCp₂₋ₙBrₙ, in the gas", "The ions of ZrCpBrₙ, in the gas", "Ions by the loss of Cp from MCpBr, in the gas", "Ions by the loss of X from ZrBrX, in the gas", "Ions by the loss of Cp from ZrCpX, in the gas", "Ions by the loss of Cp from ZrCpBrₙ, in the gas", "Ions by the loss of Br from MCpBr, in the gas", "Ions by the loss of Br from ZrBrX, in the gas", "Ions by the loss of X from ZrCpX, in the gas", "Ions by the loss of Br from ZrCpBrₙ, in the gas"], "method": {"program": "PySCF 2.15.1, with density fitting. Our own code converges most of its orbitals, by direct minimisation, moves the atoms, and does some of its sums in a faster order.", "structures": "Relaxed in ωB97X-D3(BJ) and def2-TZVP (def2-SVP on C and H past 12 atoms), with core potentials beyond Kr, and with diffuse s and p functions for an anion. Differences of its forces gave the harmonic vibrations. Hirshfeld's charges and spins rest on spherical, spin-restricted Hartree–Fock atoms in their ground configurations, with fractional fillings.", "search": "A neutral's shapes, conformers and spins were searched with the learned potential OrbMol-v2, and then with DFT. Each ion was relaxed in its likely spins, first in def2-SVP, from the neutral's structure, from forms that the potential proposed and, with up to 8 atoms, from stretched and bent ones. It's the lowest form that any start reached, even if its bonds changed. Other isomers weren't searched for, and may lie lower.", "energies": "Differences of single points on those structures, with all electrons and scalar relativity (X2C), in x2c-TZVPPall with diffuse s, p and d functions (on H, x2c-TZVPall with a diffuse s). Each electronic state is the lowest found in ωB97X-D3(BJ), and the other methods start from it. Open shells are unrestricted, and so is a singlet where that was found to lower it. The main method is ωB97M-V, whose VV10 term is added after convergence, and B2GP-PLYP is a double hybrid. Each species has the spin that is lowest in ωB97M-V, unless all three other functionals put another lower. PBE0, and r²SCAN more so, tend to spread a hole or an extra electron too widely, which makes such ions too stable. An anion counts only if it holds its electron, in ωB97M-V and at its own structure, since the energy of one that doesn't depends on the basis.", "CCSD(T)": "On BHandHLYP's determinant of the same state, in x2c-QZVPPall with diffuse s to f functions (on H, x2c-TZVPPall with diffuse s and p). The empty orbitals are cut to the natural ones with fillings over about 10⁻⁴, and MP2 adds the rest. The valence is correlated, with the outer core of groups 1 to 12 and the filled d shell of groups 13 and 14. It isn't extrapolated to a complete basis.", "shared_terms": "Every method's value includes the same spin–orbit shift, from two-component X2C with Boettger's screening, in a split-valence basis, with 30% exact and 70% non-collinear Slater exchange, whose spin part is scaled where a transition metal's spin would otherwise change. In tests that scaling itself lowered a state by up to 0.14 eV (2% of an ionisation energy), and which states had it isn't recorded. The shift can also miss much of a degenerate level's lowering, which matters most in small radicals of heavy metals. Adiabatic values and thresholds are for 0 K, with the same unscaled zero-point energies. Vertical ones have none. An affinity is positive where the anion lies below the neutral.", "neutrals_whose_search_was_refined_in_PBE0-D3(BJ)_in_dft": ["ZrBr", "Cp"]}, "checks_against_measurements": ["On 24 measured vertical ionisation energies of transition metals' compounds (d⁰ and d¹⁰ halides and oxides, metallocenes and two carbonyls), ωB97M-V is off by a mean of 0.22 eV (2.3%), which passes the limit of 5% that was set beforehand, as do its trends. It had no case like this one, so this counts as unchecked.", "On 23 measured adiabatic ionisation energies of transition metals' compounds (small oxides, carbonyls, Cp compounds and three monofluorides), ωB97M-V is off by a mean of 0.22 eV (2.9%), which passes the limit of 5% that was set beforehand, as do its trends. It had no case like this one, so this counts as unchecked.", "On 36 measured adiabatic electron affinities of transition metals' compounds (mostly oxides and carbonyls, with only two halides), ωB97M-V is off by a mean of 0.20 eV (9.8%), which passes the limit of 12% that was set beforehand, as do its trends. It had no case like this one, so this counts as unchecked.", "On 14 measured vertical detachment energies (two thirds of them of metal halides' closed-shell anions), ωB97M-V is off by a mean of 0.13 eV (2.7%), but that is too few to judge. It gave no value for 1 more. Its mean signed error is -2.0%, and its largest is 0.22 eV. Its differences between related molecules are 17% off, and 5 of the 5 that are clearly not zero have the right sign. The other methods' mean errors are PBE0-D3(BJ) 11.1% on 14, r²SCAN-D4 15.0% on 14, B2GP-PLYP-D3(BJ) 5.4% on 14, CCSD(T) 1.2% on 14.", "On 16 measured thresholds of dissociative ionisation (of halomethanes, three hydrides and three carbonyls), ωB97M-V is off by a mean of 0.25 eV (2.1%), which passes the limit of 3% that was set beforehand, as do its trends. It had no case like this one, so this counts as unchecked.", "Vertical affinities and the other thresholds have no check of their own."], "check_of_the_search": "120 of these molecules, of up to 25 atoms, were drawn at random and calculated again from other starts, with twice the search. Of 63 main-group ones, 59 kept their ionisation energies and adiabatic affinity within 0.05 eV (about 0.5% of an ionisation energy), and in 1 a value changed by over 0.2 eV or only one search found the ion. Of 57 with a transition metal, 54 kept their ionisation energies and adiabatic affinity within 0.05 eV (about 0.5% of an ionisation energy), and in none a value changed by over 0.2 eV or only one search found the ion.", "check_in_a_second_code": "Psi4 1.11 repeated ωB97M-V's single points for 56 small molecules drawn at random, from its own first guess and with no search for the electronic state. Of 99 adiabatic ionisation energies and affinities, 88 agree within 0.02 eV (about 0.2% of an ionisation energy, or 1% of an affinity), and 9 differ by over 0.1 eV. In 8 of those Psi4's total energies are the higher, as they would be if it stopped in a higher state. The median difference is 0.3 meV. ", "doubts": ["Some of these results are doubtful; see the notes after them."], "ionisation": {"vertical_ionisation_energy": {"eV": {"ωB97M-V": 6.26, "PBE0-D3(BJ)": 6.36, "r²SCAN-D4": 6.46, "B2GP-PLYP-D3(BJ)": 6.34, "CCSD(T)": 6.43}, "agreement": "They agree on its sign, and span 0.20 eV (3% of ωB97M-V's).", "of_which_eV": {"spin–orbit": 0.0}}, "adiabatic_ionisation_energy": {"eV": {"ωB97M-V": 6.24, "PBE0-D3(BJ)": 6.33, "r²SCAN-D4": 6.43, "B2GP-PLYP-D3(BJ)": 6.33, "CCSD(T)": 6.41}, "agreement": "They agree on its sign, and span 0.19 eV (3% of ωB97M-V's).", "of_which_eV": {"zero-point": 0.02, "spin–orbit": 0.0}}, "the_ion's_relaxation_from_the_neutral's_structure_in_ωB97M-V_eV": -0.03, "the_orbital_that_is_emptied_in_ωB97M-V": {"percent_on": {"Zr 4d": 55, "Zr 5s": 40}, "rms_radius_Å": 1.8, "without_that_electron_it_is_a": "doublet"}}, "attachment": {"vertical_electron_affinity": {"eV": {"ωB97M-V": 0.65, "PBE0-D3(BJ)": 0.82, "r²SCAN-D4": 0.86, "B2GP-PLYP-D3(BJ)": 0.68, "CCSD(T)": 0.76}, "agreement": "They agree on its sign, and span 0.21 eV (32% of ωB97M-V's).", "of_which_eV": {"spin–orbit": -0.01}}, "adiabatic_electron_affinity": {"eV": {"ωB97M-V": 0.75, "PBE0-D3(BJ)": 0.91, "r²SCAN-D4": 0.96, "B2GP-PLYP-D3(BJ)": 0.77, "CCSD(T)": 0.86}, "agreement": "They agree on its sign, and span 0.21 eV (28% of ωB97M-V's).", "of_which_eV": {"zero-point": 0.03, "spin–orbit": -0.01}}, "anion's_vertical_detachment_energy": {"eV": {"ωB97M-V": 0.77, "PBE0-D3(BJ)": 0.95, "r²SCAN-D4": 0.99, "B2GP-PLYP-D3(BJ)": 0.81, "CCSD(T)": 0.88}, "agreement": "They agree on its sign, and span 0.22 eV (29% of ωB97M-V's).", "of_which_eV": {"spin–orbit": -0.01}}, "the_ion's_relaxation_from_the_neutral's_structure_in_ωB97M-V_eV": -0.06, "the_extra_electron's_orbital_in_the_relaxed_anion_in_ωB97M-V": {"percent_on": {"Zr 4d": 85, "C 2p": 13}, "rms_radius_Å": 1.7, "without_that_electron_it_is_a": "triplet"}}, "breaking": {"a_threshold_is": "The least energy that an electron has to bring, for two parts at rest in their lowest forms. An ion can appear later than that, since no barrier or rate of breaking is calculated, and attachment happens only at the molecule's resonances, which aren't calculated either. A negative threshold means that the step gives out energy. To break a bond into neutrals or an ion pair, an electron usually has to excite the molecule first, which can take several eV more than the energy given. Only the breaks that are listed were calculated, and another, such as one within a ligand or the loss of H2 or HX, may need less.", "breaks": [{"parts": [{"species": "ZrBr", "name": "zirconium monobromide", "spins": {"ZrBr": "quartet", "ZrBr⁺": "triplet", "ZrBr⁻": "triplet"}, "in_ωB97M-V_eV": {"adiabatic ionisation energy": 6.49, "adiabatic electron affinity": 1.18}}, {"species": "Cp", "name": "cyclopentadienyl radical", "spins": {"Cp": "doublet", "Cp⁺": "triplet", "Cp⁻": "singlet"}, "in_ωB97M-V_eV": {"adiabatic ionisation energy": 8.32, "adiabatic electron affinity": 1.78}}], "thresholds": [{"bond dissociation energy at 0 K": "ZrCpBr → ZrBr + Cp", "eV": {"ωB97M-V": 5.01, "PBE0-D3(BJ)": 4.92, "r²SCAN-D4": 4.76, "B2GP-PLYP-D3(BJ)": 5.22, "CCSD(T)": 5.24}, "agreement": "They agree on its sign, and span 0.48 eV (10% of ωB97M-V's).", "of_which_eV": {"zero-point": -0.14, "spin–orbit": 0.0}}, {"dissociative ionisation": "e⁻ + ZrCpBr → ZrBr⁺ + Cp + 2 e⁻", "eV": {"ωB97M-V": 11.5, "PBE0-D3(BJ)": 11.5, "r²SCAN-D4": 11.38, "B2GP-PLYP-D3(BJ)": 11.63, "CCSD(T)": 11.69}, "agreement": "They agree on its sign, and span 0.31 eV (3% of ωB97M-V's).", "of_which_eV": {"zero-point": -0.14, "spin–orbit": -0.01}, "dissociation_energy_of_ZrCpBr⁺_into_these_in_ωB97M-V_eV": 5.26}, {"dissociative ionisation": "e⁻ + ZrCpBr → ZrBr + Cp⁺ + 2 e⁻", "eV": {"ωB97M-V": 13.33, "PBE0-D3(BJ)": 13.17, "r²SCAN-D4": 12.96, "B2GP-PLYP-D3(BJ)": 13.4, "CCSD(T)": 13.63}, "agreement": "They agree on its sign, and span 0.67 eV (5% of ωB97M-V's).", "of_which_eV": {"zero-point": -0.07, "spin–orbit": 0.0}, "dissociation_energy_of_ZrCpBr⁺_into_these_in_ωB97M-V_eV": 7.09}, {"dissociative attachment": "e⁻ + ZrCpBr → ZrBr⁻ + Cp", "eV": {"ωB97M-V": 3.82, "PBE0-D3(BJ)": 3.94, "r²SCAN-D4": 3.82, "B2GP-PLYP-D3(BJ)": 4.09, "CCSD(T)": 3.89}, "agreement": "They agree on its sign, and span 0.27 eV (7% of ωB97M-V's).", "of_which_eV": {"zero-point": -0.15, "spin–orbit": -0.01}, "dissociation_energy_of_ZrCpBr⁻_into_these_in_ωB97M-V_eV": 4.57}, {"dissociative attachment": "e⁻ + ZrCpBr → ZrBr + Cp⁻", "eV": {"ωB97M-V": 3.23, "PBE0-D3(BJ)": 3.19, "r²SCAN-D4": 3.07, "B2GP-PLYP-D3(BJ)": 3.38, "CCSD(T)": 3.43}, "agreement": "They agree on its sign, and span 0.36 eV (11% of ωB97M-V's).", "of_which_eV": {"zero-point": -0.14, "spin–orbit": 0.0}, "dissociation_energy_of_ZrCpBr⁻_into_these_in_ωB97M-V_eV": 3.97}, {"ion pair": "e⁻ + ZrCpBr → ZrBr⁺ + Cp⁻ + e⁻", "eV": {"ωB97M-V": 9.72, "PBE0-D3(BJ)": 9.77, "r²SCAN-D4": 9.69, "B2GP-PLYP-D3(BJ)": 9.8, "CCSD(T)": 9.87}, "agreement": "They agree on its sign, and span 0.18 eV (2% of ωB97M-V's).", "of_which_eV": {"zero-point": -0.14, "spin–orbit": -0.01}}]}, {"parts": [{"species": "ZrCp", "name": "(cyclopentadienyl)zirconium", "spins": {"ZrCp": "quartet", "ZrCp⁺": "triplet", "ZrCp⁻": "triplet"}, "in_ωB97M-V_eV": {"adiabatic ionisation energy": 5.34, "adiabatic electron affinity": 0.64}}, {"species": "Br", "name": "bromine atom", "spins": {"Br": "doublet", "Br⁺": "triplet", "Br⁻": "singlet"}, "in_ωB97M-V_eV": {"adiabatic ionisation energy": 11.71, "adiabatic electron affinity": 3.23}}], "thresholds": [{"bond dissociation energy at 0 K": "ZrCpBr → ZrCp + Br", "eV": {"ωB97M-V": 4.93, "PBE0-D3(BJ)": 4.86, "r²SCAN-D4": 4.93, "B2GP-PLYP-D3(BJ)": 5.15, "CCSD(T)": 5.03}, "agreement": "They agree on its sign, and span 0.29 eV (6% of ωB97M-V's).", "of_which_eV": {"zero-point": -0.03, "spin–orbit": -0.14}}, {"dissociative ionisation": "e⁻ + ZrCpBr → ZrCp⁺ + Br + 2 e⁻", "eV": {"ωB97M-V": 10.27, "PBE0-D3(BJ)": 10.34, "r²SCAN-D4": 10.43, "B2GP-PLYP-D3(BJ)": 10.47, "CCSD(T)": 10.47}, "agreement": "They agree on its sign, and span 0.20 eV (2% of ωB97M-V's).", "of_which_eV": {"zero-point": -0.01, "spin–orbit": -0.15}, "dissociation_energy_of_ZrCpBr⁺_into_these_in_ωB97M-V_eV": 4.03}, {"dissociative ionisation": "e⁻ + ZrCpBr → ZrCp + Br⁺ + 2 e⁻", "eV": {"ωB97M-V": 16.64, "PBE0-D3(BJ)": 16.61, "r²SCAN-D4": 16.74, "B2GP-PLYP-D3(BJ)": 16.82, "CCSD(T)": 16.71}, "agreement": "They agree on its sign, and span 0.21 eV (1% of ωB97M-V's).", "of_which_eV": {"zero-point": -0.03, "spin–orbit": -0.2}, "dissociation_energy_of_ZrCpBr⁺_into_these_in_ωB97M-V_eV": 10.4}, {"dissociative attachment": "e⁻ + ZrCpBr → ZrCp⁻ + Br", "eV": {"ωB97M-V": 4.28, "PBE0-D3(BJ)": 4.25, "r²SCAN-D4": 4.29, "B2GP-PLYP-D3(BJ)": 4.47, "CCSD(T)": 4.15}, "agreement": "They agree on its sign, and span 0.32 eV (7% of ωB97M-V's).", "of_which_eV": {"zero-point": -0.05, "spin–orbit": -0.15}, "dissociation_energy_of_ZrCpBr⁻_into_these_in_ωB97M-V_eV": 5.03}, {"dissociative attachment": "e⁻ + ZrCpBr → ZrCp + Br⁻", "eV": {"ωB97M-V": 1.7, "PBE0-D3(BJ)": 1.6, "r²SCAN-D4": 1.61, "B2GP-PLYP-D3(BJ)": 1.91, "CCSD(T)": 1.77}, "agreement": "They agree on its sign, and span 0.31 eV (18% of ωB97M-V's).", "of_which_eV": {"zero-point": -0.03, "spin–orbit": 0.01}, "dissociation_energy_of_ZrCpBr⁻_into_these_in_ωB97M-V_eV": 2.44}, {"ion pair": "e⁻ + ZrCpBr → ZrCp⁺ + Br⁻ + e⁻", "eV": {"ωB97M-V": 7.04, "PBE0-D3(BJ)": 7.07, "r²SCAN-D4": 7.1, "B2GP-PLYP-D3(BJ)": 7.24, "CCSD(T)": 7.21}, "agreement": "They agree on its sign, and span 0.20 eV (3% of ωB97M-V's).", "of_which_eV": {"zero-point": -0.01, "spin–orbit": 0.01}}]}], "notes": ["In ωB97M-V the lowest dissociative ionisation here is e⁻ + ZrCpBr → ZrCp⁺ + Br + 2 e⁻, at 10.27 eV. It's the lowest in the other methods too.", "In ωB97M-V the lowest dissociative attachment here is e⁻ + ZrCpBr → ZrCp + Br⁻, at 1.70 eV. It's the lowest in the other methods too."]}, "structures": [{"species": "ZrCpBr", "spin": "triplet", "⟨S²⟩_in_ωB97M-V": 2.0, "spins_relaxed": ["singlet", "triplet"], "electronic_energies_of_other_low_spins_over_this_one_eV": {"singlet": {"ωB97M-V": 0.1, "PBE0-D3(BJ)": 0.15, "r²SCAN-D4": 0.15, "B2GP-PLYP-D3(BJ)": 0.14, "note": "This is a mixture of spins (⟨S²⟩ is 0.99 in ωB97M-V), so the pure singlet's gap may differ much. It's probably about twice as large."}}, "starts_relaxed": {"by the learned potential": 50, "by DFT": 2}, "in_ωB97X-D3(BJ)": {"parts": [{"part": "Zr", "count": 1, "Hirshfeld_charge_e": 0.39, "Hirshfeld_spin": 1.71}, {"part": "Cp", "count": 1, "distances_Å": {"Zr–C": [2.427, 2.429, 2.479, 2.482, 2.514]}, "Hirshfeld_charge_e": -0.12, "Hirshfeld_spin": 0.26}, {"part": "Br", "count": 1, "distances_Å": {"Zr–Br": 2.533}, "Hirshfeld_charge_e": -0.28, "Hirshfeld_spin": 0.04}], "angles_degrees": {"Br–Zr–Cp": [177]}, "zero_point_energy_eV": 2.299, "atoms_Å": "Zr 0.000 0.000 0.000; C -1.368 -1.681 -1.274; C -1.020 -0.645 -2.166; C -1.631 0.552 -1.710; C -2.359 0.244 -0.526; C -2.189 -1.140 -0.263; H -1.040 -2.709 -1.340; H -0.399 -0.748 -3.044; H -1.590 1.514 -2.201; H -2.971 0.928 0.042; H -2.618 -1.687 0.564; Br 1.966 0.771 1.400"}}, {"species": "ZrCpBr⁺", "spin": "doublet", "⟨S²⟩_in_ωB97M-V": 0.75, "spins_relaxed": ["doublet", "quartet"], "starts_relaxed": {"by the learned potential": 36, "by DFT": 5}, "in_ωB97X-D3(BJ)": {"parts": [{"part": "Zr", "count": 1, "Hirshfeld_charge_e": 0.89, "Hirshfeld_spin": 0.87}, {"part": "Cp", "count": 1, "distances_Å": {"Zr–C": [2.36, 2.397, 2.405, 2.47, 2.475]}, "Hirshfeld_charge_e": 0.23, "Hirshfeld_spin": 0.12}, {"part": "Br", "count": 1, "distances_Å": {"Zr–Br": 2.473}, "Hirshfeld_charge_e": -0.12, "Hirshfeld_spin": 0.01}], "angles_degrees": {"Br–Zr–Cp": [169]}, "zero_point_energy_eV": 2.315, "atoms_Å": "Zr 0.000 0.000 0.000; C -1.830 0.591 -1.432; C -2.338 -0.114 -0.301; C -1.872 -1.460 -0.384; C -1.091 -1.579 -1.563; C -1.065 -0.321 -2.206; H -2.026 1.626 -1.679; H -3.000 0.286 0.456; H -2.104 -2.258 0.309; H -0.596 -2.477 -1.907; H -0.546 -0.092 -3.127; Br 1.596 0.863 1.680"}}, {"species": "ZrCpBr⁻", "spin": "quartet", "⟨S²⟩_in_ωB97M-V": 3.75, "spins_relaxed": ["doublet", "quartet"], "electronic_energies_of_other_low_spins_over_this_one_eV": {"doublet": {"ωB97M-V": -0.01, "PBE0-D3(BJ)": 0.24, "r²SCAN-D4": 0.2, "B2GP-PLYP-D3(BJ)": 0.08, "note": "This is a mixture of spins (⟨S²⟩ is 1.02 in ωB97M-V), so the pure doublet's gap may differ much."}}, "starts_relaxed": {"by the learned potential": 36, "by DFT": 5}, "in_ωB97X-D3(BJ)": {"parts": [{"part": "Zr", "count": 1, "Hirshfeld_charge_e": -0.03, "Hirshfeld_spin": 2.34}, {"part": "Cp", "count": 1, "distances_Å": {"Zr–C": [2.447, 2.448, 2.45, 2.451, 2.452]}, "Hirshfeld_charge_e": -0.56, "Hirshfeld_spin": 0.61}, {"part": "Br", "count": 1, "distances_Å": {"Zr–Br": 2.63}, "Hirshfeld_charge_e": -0.42, "Hirshfeld_spin": 0.06}], "angles_degrees": {"Br–Zr–Cp": [179]}, "zero_point_energy_eV": 2.265, "atoms_Å": "Zr 0.000 0.000 0.000; C -1.470 -1.789 -0.793; C -1.443 -0.795 -1.810; C -2.048 0.383 -1.289; C -2.449 0.115 0.050; C -2.092 -1.227 0.355; H -1.101 -2.801 -0.885; H -1.049 -0.917 -2.808; H -2.194 1.311 -1.822; H -2.952 0.805 0.712; H -2.278 -1.736 1.290; Br 2.370 0.796 0.818"}}], "notes_on_the_results": {"doubts": ["The doublet of ZrCpBr⁻ lies too close to its quartet to be sure of its spin.", "The doublet of ZrBr lies too close to its quartet to be sure of its spin.", "In the reference determinant of B2GP-PLYP-D3(BJ), ZrBr⁻ is a mixture of spins (⟨S²⟩ is 2.22, against 2.00 for a pure triplet), which makes B2GP-PLYP-D3(BJ) less sure.", "The doublet of ZrCp lies too close to its quartet to be sure of its spin.", "In ωB97M-V, ZrCp⁻ is a mixture of spins (⟨S²⟩ is 2.20, against 2.00 for a pure triplet), and no energy is corrected for that."]}, "run_times": ["search over shapes, conformers and spins, with the learned potential OrbMol-v2, 2 runs (11 to 12 atoms): 42 to 45 s each on 4 vCPUs (AMD EPYC).", "ωB97X-D3(BJ) relaxations of a neutral species, with its vibrations, and its single points in four functionals and with spin–orbit coupling, and its ions at that structure, its Hartree–Fock orbitals and its dipole in small fields, in PySCF, 2 runs (11 to 12 atoms): 787 to 2,968 s each on 8 vCPUs (AMD EPYC).", "CCSD(T) in a quadruple-zeta basis, in PySCF, 12 runs (11 to 12 atoms): 1,392 to 5,983 s each on 16 vCPUs (AMD EPYC, Intel Xeon).", "search over the ions' shapes, conformers and spins, with the learned potential OrbMol-v2, 3 runs (10 to 12 atoms): 28 to 65 s each on 4 vCPUs (AMD EPYC).", "ωB97X-D3(BJ) relaxations of a cation, with its vibrations, and its single points in four functionals and with spin–orbit coupling, in PySCF, 2 runs (11 to 12 atoms): 1,090 to 2,582 s each on 8 vCPUs (AMD EPYC).", "ωB97X-D3(BJ) relaxations of an anion, with its vibrations, and its single points in four functionals and with spin–orbit coupling, in PySCF, 2 runs (11 to 12 atoms): 2,088 to 3,064 s each on 8 vCPUs (AMD EPYC).", "ωB97X-D3(BJ) relaxations of a neutral species, with its vibrations, and its single points in four functionals and with spin–orbit coupling, and its ions at that structure, its Hartree–Fock orbitals and its dipole in small fields, in PySCF, 3 runs (1 to 10 atoms): 18 to 519 s each on 4 vCPUs (AMD EPYC).", "CCSD(T) in a quadruple-zeta basis, in PySCF, 6 runs (1 to 2 atoms): 13 to 212 s each on 4 vCPUs (AMD EPYC, Intel Xeon).", "ωB97X-D3(BJ) relaxations of a cation, with its vibrations, and its single points in four functionals and with spin–orbit coupling, in PySCF, 3 runs (1 to 10 atoms): 17 to 537 s each on 4 vCPUs (AMD EPYC).", "ωB97X-D3(BJ) relaxations of an anion, with its vibrations, and its single points in four functionals and with spin–orbit coupling, in PySCF, 3 runs (1 to 10 atoms): 22 to 492 s each on 4 vCPUs (AMD EPYC).", "CCSD(T) in a quadruple-zeta basis, in PySCF, 3 runs (10 atoms): 145 to 487 s each on 8 vCPUs (AMD EPYC, Intel Xeon)."]}